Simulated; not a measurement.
{"formula": "Zr2ON2", "space_group": "P1", "property": "surface energy and band edges", "of": {"face": "(0 1 0)", "terminations": ["O, with ZrO at 0.13 Å beneath it as cut", "ZrON2, with 2 Zr at 0.19 Å beneath it as cut"]}, "method": {"name": "r²SCAN on a slab", "program": "dft"}, "notes": ["The cut breaks 11.0 Zr–N (2.09 to 2.25 Å) and 5.5 Zr–O (2.16 to 2.23 Å) bonds per nm², for the two new faces together.", "The slab's two sides differ, so its energy and stress are their means, and any pair of numbers is in the order of the terminations.", "The slab is bare and stoichiometric. A learned potential (PET-OMat) chose its cut.", "The remaining notes are on the crystal's structure and ground state.", "The gap in r²SCAN is typically 20 to 30% too narrow, by our tests."], "caution": "Some of these results are doubtful; see the notes after them.", "structure": {"cell": {"a": 8.772, "b": 8.777, "c": 8.796, "alpha": 109.43, "beta": 109.42, "gamma": 109.43}, "sites": [["Zr", "1a", 0, 0, 0], ["Zr", "1a", 0.0034, 0.5009, 0.4927], ["Zr", "1a", 0.0417, 0.7843, 0.3204], ["Zr", "1a", 0.2204, 0.7494, 0.0427], ["Zr", "1a", 0.2468, 0.0384, 0.7793], ["Zr", "1a", 0.255, 0.5306, 0.274], ["Zr", "1a", 0.2833, 0.3145, 0.5337], ["Zr", "1a", 0.4686, 0.2919, 0.2493], ["Zr", "1a", 0.5011, 0.0689, 0.5691], ["Zr", "1a", 0.5083, 0.5642, 0.0707], ["Zr", "1a", 0.5472, 0.7828, 0.8189], ["Zr", "1a", 0.7258, 0.2554, 0.0321], ["Zr", "1a", 0.7561, 0.5425, 0.7958], ["Zr", "1a", 0.7682, 0.0334, 0.2855], ["Zr", "1a", 0.7939, 0.8163, 0.5347], ["Zr", "1a", 0.9738, 0.2852, 0.7532], ["O", "1a", 0.2691, 0.9977, 0.0209], ["O", "1a", 0.2881, 0.5862, 0.5601], ["O", "1a", 0.4779, 0.9811, 0.7651], ["O", "1a", 0.4828, 0.814, 0.0487], ["O", "1a", 0.5336, 0.2929, 0.51], ["O", "1a", 0.7093, 0.0237, 0.5082], ["O", "1a", 0.7205, 0.2746, 0.3046], ["O", "1a", 0.9924, 0.5461, 0.7497], ["N", "1a", 0.0186, 0.7618, 0.5628], ["N", "1a", 0.0258, 0.2645, 0.5219], ["N", "1a", 0.0286, 0.0806, 0.7959], ["N", "1a", 0.2144, 0.2612, 0.255], ["N", "1a", 0.222, 0.4937, 0.0114], ["N", "1a", 0.2513, 0.0718, 0.5507], ["N", "1a", 0.3071, 0.8094, 0.3191], ["N", "1a", 0.4964, 0.303, 0.0142], ["N", "1a", 0.5145, 0.5245, 0.8152], ["N", "1a", 0.528, 0.5654, 0.3303], ["N", "1a", 0.7394, 0.7598, 0.7379], ["N", "1a", 0.7636, 0.3014, 0.8239], ["N", "1a", 0.7889, 0.7995, 0.2727], ["N", "1a", 0.7944, 0.0447, 0.0563], ["N", "1a", 0.9824, 0.4986, 0.2432], ["N", "1a", 0.984, 0.7709, 0.0531]], "relaxed_in": "r²SCAN", "starting_structure": "a calculated one from the Materials Project", "slab": {"atoms": 120, "thickness_A": 21.5, "surface_cell": {"a": 8.77, "b": 8.8, "gamma": 70.6}}}, "values": {"mean_surface_energy_J_per_m2": null, "ionisation_energy_eV": null, "electron_affinity_eV": null}, "ground_state": {"method": "r²SCAN", "program": "dft", "energy_above_hull_meV_per_atom": 0, "magnetic_order": "none"}, "notes_on_the_results": {"notes": ["As cut, the slab has an electric field inside, from a polar cut or from charge that passes between its sides, and it wasn't relaxed. Another termination of this face needn't have one. Such a field tilts a slab's levels, and makes its energy depend on its thickness. So its figures are unreliable, and none is given as a value."], "on_the_method": {"known_error": "None applies, since it gives no value."}}, "run_times": {"this_property": ["The learned potential PET-OMat, first guess at the structure, which DFT may not use (40 atoms): 12 s on 4 vCPUs (AMD EPYC).", "The learned potential PET-OMat, screening and relaxations of candidate slabs, 7 runs: from 86 s (at most 128 atoms, 1 face) to 6.5 min (at most 128 atoms, 12 faces) on 16 vCPUs, summing to 19 min.", "r²SCAN single point, 27 runs: from 10 s (40 atoms, 36 k-points) to 13 min (120 atoms, 49 k-points, cell with vacuum) on 16 vCPUs, summing to 97 min.", "r²SCAN single point with band energies, 2 runs (40 atoms, bands at 1 k-point): 14 s (18 k-points) and 23 s (3×3×3 k-mesh) on 16 vCPUs (Intel Xeon).", "HSE06 single point with band energies (40 atoms, 3×3×3 k-mesh, bands at 2 k-points): 69 s on 32 vCPUs (AMD EPYC).", "Together these used 32 vCPU-hours.", "These runs were for 10 cuts of its faces together."]}}